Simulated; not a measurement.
{"formula": "InRuSbO6", "space_group": "P4_2nm", "property": "band gap", "method": {"name": "HSE06, without phonons or spin–orbit coupling", "program": "dft", "known_error": "In our one test on a magnet of a 4d or 5d metal HSE06's gap was about 2 eV wider than the measured one, and in 44 magnetic insulators of 3d metals it missed by 0.7 eV on average."}, "notes": ["Whether the gap is direct is judged in the zone of the magnetic cell, which is twice as large as the crystal's primitive cell and folds its bands.", "Spin–orbit coupling, which is left out, may change this gap.", "The remaining notes are on the crystal's structure and ground state.", "The magnetic orders were compared without spin–orbit coupling, which is strong on Ru, and can change which is lowest.", "r²SCAN can choose the wrong magnetic order, or give one to a crystal that really has none."], "structure": {"cell": {"a": 4.69, "c": 9.576}, "sites": [["In", "2a", 0, 0, 0], ["Ru", "2a", 0, 0, 0.3346], ["Sb", "2a", 0, 0, 0.6672], ["O", "4c", 0.1827, 0.1827, 0.499], ["O", "4c", 0.1999, 0.1999, 0.1738], ["O", "4c", 0.2029, 0.2029, 0.8236]], "relaxed_in": "r²SCAN", "starting_structure": "a calculated one from the Alexandria database"}, "values": {"band_gap_eV": 2.34, "gap_type": "indirect", "least_direct_gap_eV": 2.41, "band_gap_with_spin_orbit_eV": null}, "ground_state": {"method": "r²SCAN", "program": "dft", "energy_above_hull_meV_per_atom": 45, "band_gap_eV": 0.85, "band_gap_with_spin_orbit_eV": 0.85, "magnetic_order": "antiferromagnetic"}, "notes_on_the_results": {"notes": ["HSE06 with spin–orbit coupling isn't set up here for magnets. The change that the coupling makes in r²SCAN would leave a gap of 2.33 eV, but what it does to this partly filled shell there needn't hold in HSE06."]}, "run_times": {"this_property": ["HSE06 single point with band energies (36 atoms, 32 k-points, bands at 6 k-points, spin-polarised): 88 s on 32 vCPUs (AMD EPYC)."]}}